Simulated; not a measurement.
{"formula": "K3MnCrO8", "space_group": "R3m", "property": "point defect", "of": {"defect": "Pr on K's site", "site": ["K", "3a", 0, 0, 0]}, "method": {"name": "HSE06 supercell at one k-point, with the atoms held where r²SCAN left them after a search in PBEsol, and corrected for its size, with the 4f electrons of Pr held in the core, as many as Pr³⁺ has", "program": "VASP 6.6.1, with our DFT code for the band gap and the permittivities, and pydefect 0.10.1 for the correction", "known_error": "This sort of defect wasn't checked systematically, but donors' levels deeper than 0.1 eV were 0.3 eV from measured ones on average, and anion vacancies' 0.5 eV; any level at which the 4f shell of Pr gains or loses an electron is missing, and so is any charge that needs one."}, "notes": ["Charges from +2 to 0 were calculated, in a supercell of 52 atoms whose images lie 9.7 Å apart. There, at one mean-value k-point, away from Γ, VASP relaxed twelve defect structures with PBEsol, and then, with r²SCAN, the best at each charge that the defect held. A relaxation stops, often at its first step in the second functional, once it is predicted to gain under 4 meV more in the first or 8 meV in the second, and that gain is counted. One that runs out of steps may have up to 50 meV left. The size correction (after Kumagai and Oba) uses a static permittivity of 5.7 to 8.5 by axis. Of three sites it is on the one that is lowest at a charge of +2, by 0.42 and 0.54 eV in PBEsol. Its other charges were started only there, and on another site its levels may differ.", "The 4f electrons of Pr are held in the core, so any band edge, level or trapping that they would bring is left out.", "Only the nearest neighbours are listed, so longer bonds may be left out."], "caution": "Some of these results are doubtful; see the notes after them.", "structure": {"cell": {"a": 5.755, "c": 21.16}, "sites": [["K", "3a", 0, 0, 0], ["K", "3a", 0, 0, 0.1935], ["K", "3a", 0, 0, 0.4054], ["Mn", "3a", 0, 0, 0.6066], ["Cr", "3a", 0, 0, 0.7921], ["O", "3a", 0, 0, 0.5316], ["O", "3a", 0, 0, 0.8696], ["O", "9b", 0.1547, 0.8453, 0.7653], ["O", "9b", 0.1821, 0.8179, 0.2984]], "relaxed_in": "r²SCAN", "starting_structure": "a calculated one from the Materials Project"}, "values": {"host_band_gap_eV": 2.05, "stable_charges": [2, 1, 0], "further_charges_may_be_stable": true, "transition_levels": [{"charges": "+2/+1", "above_valence_band_eV": 0.63, "below_conduction_band_eV": 1.42}, {"charges": "+1/0", "above_valence_band_eV": null, "below_conduction_band_eV": null}]}, "ground_state": {"method": "r²SCAN", "program": "our DFT code", "energy_above_hull_meV_per_atom": 8, "magnetic_order": "none"}, "notes_on_the_results": {"notes": ["VASP then ran HSE06 on two of the defect's structures and on the perfect cell, with the atoms held. Those are the states that were stable in r²SCAN or might become so, and the hybrid hasn't tested any other charge. The valence-band top is the perfect cell's highest level, moved by r²SCAN's step from its k-point to the true top, and the gap of 2.1 eV is HSE06's by our DFT code.", "As the Fermi level rises through the gap, the defect's charge goes from +2 to +1, then 0. (+2/+1) lies 0.63 eV above the valence-band top and 1.42 eV below the conduction-band bottom. (+1/0) isn't settled: at a charge of 0, a further electron may well be held like the one before it, but this method can't show by how much. It isn't known whether the defect can turn negative.", "Counting from the valence-band top, the study from r²SCAN's energies, in the same gap, has (+2/+1) at 0.51 eV; (+1/0) not settled. That study's energy at a charge of +1 isn't plain r²SCAN's, whose self-interaction tends to spread a carrier. The trapped electron's energy is taken from its orbital, as calculated in the same structure without that carrier.", "At a charge of +2, it has 10 O at 2.42 to 2.83 Å, where K had 10 O at 2.74 to 2.97 Å. At a charge of +1, with one unpaired electron and 84% of the atoms' spin on one Mn, it has 10 O at 2.40 to 3.09 Å, where K had 10 O at 2.74 to 2.97 Å.", "At a charge of +1, HSE06 leaves a force of 1.2 eV/Å, net of any in the perfect cell, on an atom, so that state might gain up to some tenths of an eV by relaxing. With self-interaction taken out, the study in r²SCAN traps an electron 1.54 eV from the conduction-band bottom, at a charge of +1. Methods can differ by half an eV or more on such a carrier, even on one structure.", "In the study in r²SCAN, the last hole at a charge of +2 is bound hardly more deeply, if at all, than one that traps itself in the perfect crystal, which gains 0.41 eV with its self-interaction avoided. So it may belong or pass to the host, and that charge may not be stable.", "The remaining notes are on the crystal's structure and ground state.", "At its size, the gap in r²SCAN is typically 20 to 40% too narrow, by our tests, and can be under half the real one."]}, "run_times": {"this_property": ["Our DFT code, r²SCAN single point (13 atoms, 4×4×4 k-mesh): 12 s on 4 vCPUs (Intel Xeon).", "Our DFT code, HSE06 single point with band energies (13 atoms, 108 k-points, bands at 2 k-points): 93 s on 16 vCPUs (Intel Xeon).", "Our DFT code, r²SCAN single point with band energies (13 atoms, 108 k-points, bands at 4 k-points): 18 s on 4 vCPUs (Intel Xeon).", "Our DFT code, r²SCAN DFPT Γ-point phonons, permittivity and Born charges with their ground state (13 atoms, 128 k-points, further k-points of its own for the field's response): 52 s on 16 vCPUs (AMD EPYC).", "pydefect, finite-size charge corrections, 15 runs: 1 to 4 s each on 4 vCPUs, summing to 35 s.", "Its runs, timed or not, include those on the perfect crystal, and the semilocal search for the defect's structures."]}}